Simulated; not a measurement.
{"material": "GaN with As on 4.17% of the anion sites, stress-free", "series": ["Wurtzites with 2 As on anion sites, in a cell of 48 formula units, stress-free: the host changes", "GaN with n As on anion sites, in a cell of 48 formula units, stress-free: the number n changes"], "method": "Plane-wave PAW DFT in our DFT code, with static nuclei, in a neutral periodic cell of 48 formula units, Ga48N46As2. Structures were searched with the learned potential PET-MAD, which also proposed the steps, and relaxed on r²SCAN+rVV10's forces at the k-point (¼, ¼, ¼). Values in r²SCAN, PBEsol and LDA are each relaxed again in that functional, on its own lattice, and HSE06's are single points on the r²SCAN+rVV10 structures. Energies, gaps and charges are taken on four k-points that include Γ, after a search for lower electronic states, which also tries spin in the main method, and in the others if the gap is narrow. A gap is between the last filled and the first empty level there, a defect's included. The smooth cutoff is centred at 570 eV, or 510 eV in HSE06. The cell's size and c/a are free, and it keeps its hexagonal shape. Coordinations are Hoppe's effective ones, with their weighted bond lengths. The dopants' and vacancies' sites aren't searched again in the reversed state, so it can differ in energy. Uniform reversal is a climbing elastic band on which the columns of atoms along c are held in step. The atoms are otherwise free. A barrier is its top over the starting state. That top wasn't tested for a second unstable direction, so a lower way may lie beside it. The polarisation is half the charge that a reversal moves along c, by Berry phases. Those phases, and the images' and the reversed state's energies, are at (¼, ¼, ¼). The steepest slope is the field along c at which the band's own path would run downhill throughout. Nothing is relaxed in a field, so it only estimates the intrinsic coercive field. Real films switch by nuclei and moving walls, at lower fields. The free path holds no atoms, and its barrier depends on the cell's size. It was searched with PET-MAD, on which its way between the saddles rests. The other methods have only the saddle that is highest in the main one.", "known_errors": ["The checks against measurements give mean differences, for r²SCAN+rVV10 unless another method is named. Our marks were set beforehand. A value's is in brackets, and changes between compositions or stresses have to be within 50% of their size, with 80% going the right way.", "The polarisation, against the remanent one of AlScN, AlBN, AlYN, AlGdN, GaScN and ZnMgO films: 7% off on 15 values (mark 10%); the changes are 37% off; 6 of 6 go the right way. This met our marks.", "The steepest slope of a uniform reversal's energy against its polarisation, in stress-free cells, against alloy films' coercive fields: 4.0 times as large on 9 values (mark 50%). This missed our marks. In clamped AlScN it's 6 times. Films switch by nuclei and moving walls.", "That slope's relative changes, against those of coercive fields: the changes are 39% off; 12 of 14 go the right way. This met our marks.", "Barriers have no measured values. Other dopants weren't checked, nor the effects of vacancies.", "VASP's r²SCAN+rVV10 differs by 1% on 6 barriers (of 228 meV per formula unit on average).", "In undoped crystals, on 24 barriers (of 409 meV per formula unit on average), the differences from the RPA are 3% for r²SCAN+rVV10, 4% for r²SCAN, 8% for PBEsol, 4% for LDA and 2% for HSE06.", "The free path is searched twice, the second time harder, and the lower sound one is kept. ", "Our DFT code warns that the Berry phases' mesh is coarse, but 2×2×4 k-points changed 7 polarisations by 0.2% at most.", "Another quasi-random arrangement of the dopants changed 12 uniform barriers by 4% on average, and 19 meV per formula unit at most."], "starting_state": {"r²SCAN+rVV10": {"a_A": 3.21, "c_A": 5.227, "c_over_a": 1.628, "mean_u": 0.3768, "least_and_most_buckling_of_a_column_A": [0.3, 0.7], "volume_per_cation_site_A3": 23.32, "by_element": {"Ga": {"coordination": 3.9, "bond_A": 1.956, "bader_charge_e": 1.63}, "N": {"coordination": 4.0, "bond_A": 1.952, "bader_charge_e": -1.66}, "As": {"coordination": 4.1, "bond_A": 2.298, "bader_charge_e": -1.06}}}, "gap_eV": {"r²SCAN+rVV10": 1.8, "HSE06": 2.58}}, "uniform_reversal": {"by the layered hexagonal structure": {"motion": "Each buckled layer flattens, and buckles the other way.", "barrier_meV_per_formula_unit": {"r²SCAN+rVV10": 515.8, "r²SCAN": 518.1, "PBEsol": 491.0, "LDA": 510.6, "HSE06": 514.6}, "polarisation_uC_per_cm2": {"r²SCAN+rVV10": 130.8, "r²SCAN": 130.2, "PBEsol": 130.3, "LDA": 133.1}, "steepest_slope_as_a_field_there_and_back_MV_per_cm": {"r²SCAN+rVV10": [38.2, 38.1], "r²SCAN": [38.5, 38.5], "PBEsol": [37.1, 37.2], "LDA": [38.8, 38.9]}, "reversed_state's_energy_meV_per_formula_unit": {"r²SCAN+rVV10": 0.0, "r²SCAN": 0.0, "PBEsol": 0.0, "LDA": 0.0}, "r²SCAN+rVV10": {"anions'_mean_travel_against_the_cations_A": 1.287, "effective_charge_of_an_anion_over_that_travel_e": -2.96, "images": {"charge_switched_uC_per_cm2": [0.0, 5.3, 15.8, 33.8, 59.7, 92.5, 130.8, 169.0, 201.8, 227.7, 245.6, 256.2, 261.5], "energy_meV_per_formula_unit": [0.0, 20.1, 78.3, 173.9, 313.2, 453.9, 516.4, 453.9, 313.6, 173.8, 78.8, 20.2, 0.0], "largest_force_left_eV_per_A": 0.05}}, "top": {"r²SCAN+rVV10": {"a_A": 3.323, "c_A": 4.852, "c_over_a": 1.46, "mean_u": 0.5, "least_and_most_buckling_of_a_column_A": [0.0, 0.0], "volume_per_cation_site_A3": 23.19, "by_element": {"Ga": {"coordination": 3.2, "bond_A": 1.924, "bader_charge_e": 1.66}, "N": {"coordination": 3.2, "bond_A": 1.92, "bader_charge_e": -1.69}, "As": {"coordination": 4.8, "bond_A": 2.303, "bader_charge_e": -1.04}}}, "gap_eV": {"r²SCAN+rVV10": 1.58, "HSE06": 2.24}}}}, "lowest_free_path_found": {"search": "PET-MAD relaxed 10 paths, towards 1 reversed state. The one that was kept, by its r²SCAN+rVV10 top, began as the route by the layered hexagonal structure, taken by single columns. It has 21 high summits in PET-MAD, of which r²SCAN+rVV10 refined 1.", "barrier_meV_per_formula_unit": {"r²SCAN+rVV10": 116.9, "r²SCAN": 112.5, "PBEsol": 110.4, "LDA": 116.7, "HSE06": 110.8}, "r²SCAN+rVV10": {"barrier_eV_per_cell": 5.61, "barrier_over_the_lowest_uniform_one": 0.23, "columns_at_the_top": {"under a fifth of the way": 4, "on their way": 2, "over four fifths of the way": 18}}, "top": {"r²SCAN+rVV10": {"a_A": 3.23, "c_A": 5.253, "c_over_a": 1.626, "mean_u": 0.5732, "least_and_most_buckling_of_a_column_A": [-0.69, 0.67], "volume_per_cation_site_A3": 23.74, "by_element": {"Ga": {"coordination": 3.8, "bond_A": 1.952, "bader_charge_e": 1.64}, "N": {"coordination": 3.9, "bond_A": 1.949, "bader_charge_e": -1.66}, "As": {"coordination": 4.0, "bond_A": 2.3, "bader_charge_e": -1.07}}}, "gap_eV": {"r²SCAN+rVV10": 1.55, "HSE06": 2.26}}}, "changes": {"from": "GaN, stress-free", "the barrier to uniform reversal by the layered hexagonal structure, in meV per formula unit": {"r²SCAN+rVV10": 25.6, "r²SCAN": 22.7, "PBEsol": 22.9, "LDA": 23.6, "HSE06": 24.9, "methods_agree_on_the_sign": "yes"}, "the barrier on the lowest free path found, in meV per formula unit": {"r²SCAN+rVV10": -9.3, "r²SCAN": -7.5, "PBEsol": -8.1, "LDA": -9.9, "HSE06": -5.6, "methods_agree_on_the_sign": "yes"}, "the polarisation that reverses by the layered hexagonal structure, in μC/cm²": {"r²SCAN+rVV10": -3.4, "r²SCAN": -3.3, "PBEsol": -3.4, "LDA": -3.5, "methods_agree_on_the_sign": "yes"}}, "r²SCAN+rVV10_structure_at_the_top_by_the_layered_hexagonal_structure": {"cell_A": [[9.968, 0.0, 0.0], [0.0, 11.51, 0.0], [0.0, 0.0, 9.703]], "fractional_positions": {"Ga": "0.0011 0.9999 0.9692; 0.1667 0.2477 0.9692; 0.9993 0.1671 0.2192; 0.1667 0.4121 0.2192; 0.0011 0.9999 0.4692; 0.1667 0.2477 0.4692; 0.9993 0.1671 0.7192; 0.1667 0.4121 0.7192; 0.0028 0.4992 0.9692; 0.1667 0.7507 0.9692; 0.0057 0.6620 0.2192; 0.1666 0.9166 0.2192; 0.0028 0.4992 0.4692; 0.1667 0.7507 0.4692; 0.0057 0.6620 0.7192; 0.1666 0.9166 0.7192; 0.3323 0.9999 0.9693; 0.4982 0.2542 0.9692; 0.3339 0.1670 0.2192; 0.4967 0.4239 0.2192; 0.3323 0.9999 0.4693; 0.4982 0.2542 0.4692; 0.3339 0.1670 0.7192; 0.4967 0.4239 0.7192; 0.3306 0.4993 0.9692; 0.4977 0.7463 0.9693; 0.3276 0.6622 0.2192; 0.4735 0.9010 0.2193; 0.3306 0.4993 0.4692; 0.4977 0.7463 0.4693; 0.3276 0.6622 0.7192; 0.4735 0.9010 0.7193; 0.6667 0.0001 0.9692; 0.8351 0.2541 0.9692; 0.6666 0.1983 0.2191; 0.8365 0.4238 0.2192; 0.6667 0.0001 0.4692; 0.8351 0.2541 0.4692; 0.6666 0.1983 0.7191; 0.8365 0.4238 0.7192; 0.6667 0.5010 0.9692; 0.8357 0.7463 0.9692; 0.6666 0.6662 0.2192; 0.8598 0.9009 0.2191; 0.6667 0.5010 0.4692; 0.8357 0.7463 0.4692; 0.6666 0.6662 0.7192; 0.8598 0.9009 0.7191", "N": "0.0069 0.0017 0.2192; 0.1667 0.2473 0.2192; 0.9989 0.1665 0.4692; 0.1667 0.4136 0.4692; 0.0069 0.0017 0.7192; 0.1667 0.2473 0.7192; 0.9989 0.1665 0.9692; 0.1667 0.4136 0.9692; 0.0050 0.4987 0.2192; 0.1666 0.7510 0.2192; 0.0030 0.6647 0.4692; 0.1666 0.9164 0.4692; 0.0050 0.4987 0.7192; 0.1666 0.7510 0.7192; 0.0030 0.6647 0.9692; 0.1666 0.9164 0.9692; 0.3264 0.0016 0.2193; 0.4926 0.2601 0.2192; 0.3344 0.1664 0.4692; 0.4988 0.4206 0.4692; 0.3264 0.0016 0.7193; 0.4926 0.2601 0.7192; 0.3344 0.1664 0.9692; 0.4988 0.4206 0.9692; 0.3283 0.4989 0.2192; 0.4948 0.7393 0.2193; 0.3303 0.6648 0.4692; 0.4928 0.9113 0.4693; 0.3283 0.4989 0.7192; 0.4948 0.7393 0.7193; 0.3303 0.6648 0.9692; 0.4928 0.9113 0.9693; 0.8406 0.2600 0.2192; 0.6666 0.1765 0.4691; 0.8344 0.4206 0.4692; 0.8406 0.2600 0.7192; 0.6666 0.1765 0.9691; 0.8344 0.4206 0.9692; 0.6666 0.5007 0.2192; 0.8386 0.7392 0.2192; 0.6667 0.6672 0.4692; 0.8406 0.9113 0.4691; 0.6666 0.5007 0.7192; 0.8386 0.7392 0.7192; 0.6667 0.6672 0.9692; 0.8406 0.9113 0.9691", "As": "0.6667 0.0021 0.2192; 0.6667 0.0021 0.7192"}}, "run_times": ["one route's r²SCAN+rVV10 relaxations and elastic bands in our DFT code, with starts and steps from PET-MAD (96 atoms): 1,062 s on 8 vCPUs (Intel Xeon 6975P-C).", "a search for paths with PET-MAD, and its r²SCAN+rVV10 saddles in our DFT code, 2 runs (96 atoms): 2,669 to 5,313 s each on 16 vCPUs (AMD EPYC 9755, Intel Xeon 6975P-C).", "r²SCAN+rVV10 single points in our DFT code, with a search for lower electronic states and Bader charges (96 atoms): 765 s on 8 vCPUs (AMD EPYC 9755).", "the phases, bands and saddle relaxed again in r²SCAN, in our DFT code, with steps from PET-MAD (96 atoms): 968 s on 8 vCPUs (AMD EPYC 9755).", "r²SCAN single points in our DFT code, with a search for lower electronic states (96 atoms): 156 s on 8 vCPUs (AMD EPYC 9755).", "the phases, bands and saddle relaxed again in PBEsol, in our DFT code, with steps from PET-MAD (96 atoms): 423 s on 8 vCPUs (AMD EPYC 9755).", "PBEsol single points in our DFT code, with a search for lower electronic states (96 atoms): 101 s on 8 vCPUs (AMD EPYC 9755).", "the phases, bands and saddle relaxed again in LDA, in our DFT code, with steps from PET-MAD (96 atoms): 455 s on 8 vCPUs (AMD EPYC 9755).", "LDA single points in our DFT code, with a search for lower electronic states (96 atoms): 97 s on 8 vCPUs (AMD EPYC 9755).", "HSE06 single points in our DFT code, with a search for lower electronic states (96 atoms): 38 s on one H100.", "r²SCAN+rVV10 single points in our DFT code, with a search for lower electronic states and Berry phases (96 atoms): 264 s on 8 vCPUs (AMD EPYC 9755).", "r²SCAN single points in our DFT code, with a search for lower electronic states and Berry phases (96 atoms): 231 s on 8 vCPUs (AMD EPYC 9755).", "PBEsol single points in our DFT code, with a search for lower electronic states and Berry phases (96 atoms): 190 s on 8 vCPUs (AMD EPYC 9755).", "LDA single points in our DFT code, with a search for lower electronic states and Berry phases (96 atoms): 186 s on 8 vCPUs (AMD EPYC 9755)."]}